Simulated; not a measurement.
{"formula": "RhPtBi4", "space_group": "P2_1/c", "property": "plasma frequency and Fermi velocity", "method": {"name": "r²SCAN+rVV10", "program": "The DFT code and BoltzTraP2 26.3.1", "known_error": "In our tests on 28 metals, its plasma frequencies missed the measured ones by 13% in the median and were mostly too high, most of all in the magnets Fe and FeSn, at 1.7 and 2.6 times the measured."}, "notes": ["BoltzTraP2 interpolated the bands from 3940 irreducible k-points. The sums over the Fermi surface are at 300 K, without spin–orbit coupling. The plasma frequency is Drude's, unscreened. All electrons are taken to have one mean free path λ, which isn't calculated. Correlations that make electrons heavier are left out."], "structure": {"cell": {"a": 6.67, "b": 6.681, "c": 6.69, "beta": 90.17}, "sites": [["Rh", "2a", 0, 0, 0], ["Pt", "2d", 0.5, 0, 0.5], ["Bi", "4e", 0.1242, 0.1334, 0.6342], ["Bi", "4e", 0.3655, 0.6277, 0.6274]], "relaxed_in": "r²SCAN+rVV10", "starting_structure": "a calculated one from the Alexandria database"}, "values": {"plasma_frequency_eV": 3.27, "rms_fermi_velocity_1e5_m_per_s": 3.81, "resistivity_times_mean_free_path_1e-16_ohm_m2": 19.7, "lowest_plasma_frequency_eV": 3.12, "highest_plasma_frequency_eV": 3.46, "resistivity_times_mean_free_path_along_best_axis_1e-16_ohm_m2": 18.2, "resistivity_times_mean_free_path_along_worst_axis_1e-16_ohm_m2": 21.0}, "ground_state": {"method": "r²SCAN+rVV10", "program": "dft", "energy_above_hull_meV_per_atom": 51, "magnetic_order": "none"}, "notes_on_the_results": {"notes": ["The plasma frequency is 3.46 eV along b, 3.22 at 15° from c and 3.12 at 15° from the normal to the bc plane, with a root mean square of 3.27. On their own k-mesh, these sums have 0.70 states per eV and atom at the Fermi level.", "The resistivity times λ is 18.2 × 10⁻¹⁶ Ω m² along b, 20.2 at 10° from [10−1] and 21.0 at 10° from [101], with a harmonic mean of 19.7."]}, "run_times": {"this_property": ["r²SCAN+rVV10 single point with band energies, 13 runs (12 atoms, 150 k-points): from 17 s (bands at 200 k-points) to 68 s (bands at 985 k-points) on 16 vCPUs (Intel Xeon), summing to 8.8 min.", "BoltzTraP2, band interpolation and Boltzmann transport, 4 runs (12 atoms, 8 bands): from 2 s (78 irreducible k-points) to 13 s (1,414 irreducible k-points) on 4 vCPUs (AMD EPYC), summing to 21 s.", "BoltzTraP2, band interpolation and Boltzmann transport (12 atoms, 8 bands, 3,940 irreducible k-points): 31 s on 32 vCPUs (AMD EPYC).", "Together these used 2.6 vCPU-hours."]}}